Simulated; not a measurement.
{"material": "amorphous Ge₄₃Sb₂₃Se₁₈Te₁₆", "family": "selector and phase-change alloys", "design": {"base": "Ge", "second": "Se", "second_percent": 18, "third": "Sb", "third_percent": 23, "fourth": "Te", "fourth_percent": 16}, "nominal_atomic_percent": {"Ge": 43.0, "Sb": 23.0, "Se": 18.0, "Te": 16.0}, "method": "One cell of this glass, which learned potentials quenched from the melt and DFT then relaxed. One cell's values scatter about the glass's. The melts were cooled under a load, which was chosen to bring six trial glasses near their measured densities. So fast a quench leaves more disorder than a real glass has, and the composition may really crystallise or unmix. The cells were relaxed in r²SCAN+rVV10 at one k-point, without spin, first by VASP and then more tightly by our DFT code, which moved this cell's atoms by up to 0.28 Å. The density, the neighbours, the spectrum and HSE06's levels are our DFT code's, of the cells as it left them. The moduli, the formation energy and any dielectric constant are VASP's, of the cells as VASP had left them. A cell counts as relaxed if no force is over 0.15 eV/Å. A learned potential proposes how the ions follow a strain or a field, and directions in which it slides are pinned. That can leave one cell's modulus a fifth too high. The moduli are Voigt's averages, an upper bound. Neighbours are counted within 0.4 Å of the sum of their covalent radii but not across four-membered rings, and their means are over the atoms. The mean bond length averages each kind of bond's median. The formation energy is from the elements' crystals and molecules, whose runs had their own cutoff and k-meshes, with no correction. The electrons' responses are plain r²SCAN's. The spectrum is our DFT code's, of independent electrons on a 2×2×2 mesh, with the empty bands raised by HSE06's shift. Tauc's line is fitted where α is 100,000 to 400,000 per cm. The index is at 1550 nm, from that spectrum alone. The index leaves out the defects' absorption, below the Tauc gap or under 0.25 eV in r²SCAN. A nearly gapless cell's index can be a fifth from the others'. In plain r²SCAN this cell's gap is 0.41 eV at Γ, but 0.33 eV on the spectrum's mesh, so a gap at Γ overstates its band gap.", "check_against_measurements": {"summary": "Against measurements on chalcogenide films and glasses, this method's mean error, and its root-mean-square error in a change, were: density 3% low and 4% (32 cases, and 1 with no value); Young's modulus 14% low and 20% (32 cases); index 7% high and 11% (18 cases); dielectric constant κ 4% high and 24% (8 cases, and 2 with no value); Tauc gap 22% low and 29% (27 cases). Over amorphous materials of all sorts, they were 1% high and 2% for 50 bond lengths, and 1% high and 13% for 53 coordination numbers. Between like materials the Tauc gap did no better than predicting no change. There were too few cases to judge dielectric constant κ. No formation energy or thermal conductivity was compared. The check didn't have our DFT code's relaxation, spectra and levels, so the errors with those are untested.", "properties": {"density": {"bar": "met", "least_change_taken_as_resolved": "10%"}, "Young's modulus": {"bar": "missed, with an error in a change of 20%, against a bar of 13% and 44% for predicting no change", "least_change_taken_as_resolved": "22%"}, "refractive index": {"bar": "missed, with an error in a change of 11%, against a bar of 3.5% and 22% for predicting no change", "least_change_taken_as_resolved": "13%"}, "mean bond length": {"bar": "missed, with an error in a change of 2.7% among films, against a bar of 2% and 22% for predicting no change", "least_change_taken_as_resolved": "4%"}, "mean coordination number": {"bar": "missed, with an error in a change of 13% (15% among films), against a bar of 10% and 69% for predicting no change", "least_change_taken_as_resolved": "17%"}}, "failed": {"Tauc gap, between like materials": "an error in a change of 29%, against a bar of 9% and 24% for predicting no change"}}, "atoms_in_the_cell": {"Ge": 44, "Sb": 24, "Se": 18, "Te": 16}, "density_g_per_cm3": 5.316, "youngs_modulus_gpa": null, "mean_coordination": 3.157, "mean_bond_length_angstrom": 2.605, "formation_energy_ev_per_atom": 0.028, "refractive_index": 4.307, "tauc_gap_ev": 0.651, "bulk_modulus_gpa": null, "shear_modulus_gpa": null, "hse06_gap_between_levels_at_gamma_ev": 0.605, "failures": ["It gave no response to a field. As VASP had left it, its gap in r²SCAN is under 0.25 eV on the spectrum's finer mesh, which is too narrow for a finite field, and its response is left out."], "structure_from_the_learned_potential": {"cubic_cell_side_angstrom": 14.362, "positions_angstrom": {"Ge": [[8.107, 2.032, 10.535], [6.069, 12.835, 10.843], [13.609, 8.673, 9.839], [7.896, 13.351, 7.511], [7.962, 14.01, 9.831], [4.738, 1.383, 6.333], [7.235, 0.986, 6.282], [8.858, 5.008, 12.853], [11.295, 4.028, 0.833], [8.885, 11.882, 13.109], [6.975, 4.717, 0.169], [1.168, 13.454, 11.764], [4.725, 6.938, 2.498], [8.955, 9.276, 10.173], [6.497, 3.575, 9.469], [3.456, 12.183, 0.615], [1.884, 12.669, 6.087], [9.765, 13.56, 4.202], [12.23, 10.282, 11.606], [13.877, 13.52, 6.046], [12.786, 13.613, 0.294], [9.678, 10.163, 6.038], [12.659, 1.367, 5.968], [4.875, 8.52, 4.315], [9.706, 9.366, 3.684], [5.322, 0.226, 12.381], [13.233, 4.764, 2.167], [4.411, 1.737, 1.797], [13.285, 9.83, 5.387], [11.944, 11.465, 1.245], [1.585, 12.468, 2.272], [3.53, 1.052, 4.105], [7.023, 6.678, 1.728], [1.295, 10.221, 6.123], [5.942, 5.433, 11.035], [0.479, 5.615, 10.882], [1.046, 1.162, 4.427], [3.241, 5.193, 8.745], [9.797, 11.641, 2.571], [1.53, 6.618, 7.58], [3.905, 0.13, 14.361], [2.418, 8.771, 4.553], [12.79, 7.087, 13.189], [0.546, 0.299, 1.154]], "Sb": [[5.481, 10.096, 0.749], [9.129, 3.013, 6.442], [6.493, 7.23, 6.018], [5.973, 11.643, 6.805], [8.525, 6.886, 3.953], [3.264, 14.059, 8.002], [11.941, 2.302, 13.249], [3.384, 8.008, 0.49], [10.321, 3.527, 11.072], [7.005, 2.51, 1.719], [2.905, 3.891, 1.314], [5.055, 3.943, 7.172], [4.329, 11.692, 9.211], [11.665, 0.977, 3.378], [7.628, 9.444, 7.531], [10.298, 12.683, 6.659], [10.055, 13.509, 11.35], [1.712, 9.643, 2.175], [3.932, 4.796, 3.879], [0.516, 2.688, 2.336], [13.387, 9.14, 1.207], [12.172, 8.197, 3.599], [10.025, 3.337, 3.132], [0.82, 0.415, 9.379]], "Se": [[7.921, 6.71, 11.397], [4.983, 4.962, 13.194], [12.806, 12.018, 4.484], [7.589, 8.469, 0.333], [10.414, 6.12, 0.018], [0.439, 6.392, 1.643], [11.43, 7.832, 11.134], [10.703, 0.418, 0.299], [6.455, 3.897, 3.905], [3.34, 12.922, 4.068], [10.582, 11.291, 9.982], [7.525, 0.108, 4.062], [13.185, 13.18, 12.307], [2.17, 4.009, 10.534], [4.58, 6.922, 9.765], [5.751, 10.483, 3.314], [13.468, 4.742, 12.56], [10.692, 10.345, 13.713]], "Te": [[7.826, 12.523, 1.031], [1.006, 7.961, 11.839], [8.614, 5.026, 8.347], [11.648, 8.926, 7.241], [1.145, 6.506, 4.988], [13.77, 12.516, 8.552], [12.083, 4.691, 4.528], [1.734, 1.207, 13.276], [13.537, 6.062, 8.617], [4.4, 1.598, 10.405], [6.993, 10.508, 11.811], [11.036, 1.626, 8.022], [2.029, 9.093, 8.335], [0.542, 2.628, 6.609], [7.571, 1.34, 13.009], [2.518, 11.372, 12.668]]}}, "structure_relaxed_by_dft": {"cubic_cell_side_angstrom": 14.411, "positions_angstrom": {"Ge": [[8.018, 2.0, 10.449], [6.118, 12.713, 10.979], [13.338, 8.745, 10.015], [7.739, 13.266, 7.526], [7.901, 13.961, 9.839], [4.558, 1.399, 6.528], [7.043, 0.92, 6.37], [8.821, 5.022, 12.859], [11.287, 3.927, 0.725], [8.978, 11.969, 13.216], [6.932, 4.745, 0.074], [1.194, 13.401, 11.847], [4.771, 7.04, 2.393], [9.467, 9.307, 10.259], [6.518, 3.66, 9.369], [3.475, 12.286, 0.693], [2.039, 12.682, 6.153], [9.727, 13.619, 4.31], [12.528, 10.696, 11.899], [14.104, 13.565, 6.018], [12.762, 13.792, 0.427], [9.639, 10.117, 6.042], [12.738, 1.239, 6.074], [4.971, 8.615, 4.218], [9.779, 9.365, 3.666], [5.341, 0.151, 12.398], [13.229, 4.742, 1.993], [4.37, 1.754, 1.787], [13.365, 9.905, 5.399], [11.964, 11.649, 1.361], [1.607, 12.551, 2.356], [3.565, 1.167, 4.191], [7.084, 6.742, 1.631], [1.34, 10.278, 6.065], [5.937, 5.495, 10.97], [0.395, 5.612, 10.906], [1.065, 1.234, 4.463], [3.198, 5.238, 8.734], [9.815, 11.713, 2.671], [1.461, 6.684, 7.609], [3.912, 0.151, 14.382], [2.504, 8.762, 4.57], [13.087, 7.127, 13.578], [0.561, 0.361, 1.172]], "Sb": [[5.643, 10.265, 0.675], [9.105, 2.766, 6.461], [6.544, 7.207, 5.838], [5.921, 11.344, 7.063], [8.602, 6.877, 3.843], [3.495, 13.695, 8.273], [11.88, 2.28, 13.107], [3.489, 8.215, 0.428], [10.224, 3.561, 11.046], [6.944, 2.555, 1.654], [2.944, 3.919, 1.234], [5.025, 3.994, 7.152], [4.463, 11.202, 9.595], [11.719, 0.874, 3.529], [7.699, 9.153, 7.593], [10.175, 12.643, 6.734], [9.988, 13.674, 11.424], [1.834, 9.754, 2.231], [4.006, 4.872, 3.766], [0.563, 2.776, 2.333], [13.552, 9.492, 1.189], [12.321, 8.349, 3.496], [10.112, 3.202, 3.107], [1.032, 0.235, 9.437]], "Se": [[7.896, 6.76, 11.431], [4.967, 4.879, 13.088], [12.831, 12.083, 4.563], [7.809, 8.618, 0.424], [10.36, 6.044, 0.039], [0.242, 6.436, 1.183], [11.277, 7.879, 11.19], [10.649, 0.477, 0.244], [6.509, 3.983, 3.823], [3.427, 13.045, 4.104], [10.863, 11.485, 10.191], [7.516, 0.177, 4.104], [13.207, 13.166, 12.453], [2.129, 4.039, 10.524], [4.508, 6.991, 9.781], [5.848, 10.602, 3.297], [13.286, 4.803, 12.474], [10.835, 10.517, 13.819]], "Te": [[7.953, 12.703, 1.074], [0.887, 7.967, 11.929], [8.627, 4.936, 8.184], [11.707, 9.01, 7.245], [1.146, 6.555, 5.023], [13.752, 12.609, 8.511], [12.042, 4.86, 4.348], [1.704, 1.189, 13.261], [13.52, 6.108, 8.665], [4.366, 1.501, 10.442], [7.191, 10.506, 12.0], [11.04, 1.485, 8.091], [1.917, 9.16, 8.339], [0.473, 2.668, 6.632], [7.595, 1.365, 12.968], [2.504, 11.359, 12.823]]}}, "structure_as_vasp_had_left_it": {"cubic_cell_side_angstrom": 14.436, "positions_angstrom": {"Ge": [[8.055, 2.006, 10.483], [6.149, 12.76, 10.982], [13.37, 8.749, 10.039], [7.804, 13.358, 7.517], [7.943, 14.003, 9.849], [4.67, 1.364, 6.488], [7.167, 0.999, 6.351], [8.837, 5.023, 12.887], [11.326, 3.921, 0.717], [8.976, 11.986, 13.243], [6.936, 4.759, 0.07], [1.126, 13.419, 11.904], [4.761, 7.04, 2.399], [9.504, 9.286, 10.259], [6.572, 3.664, 9.379], [3.46, 12.3, 0.675], [2.07, 12.719, 6.172], [9.783, 13.627, 4.313], [12.533, 10.69, 11.948], [14.141, 13.555, 6.017], [12.734, 13.809, 0.498], [9.635, 10.145, 6.074], [12.789, 1.216, 6.1], [4.942, 8.621, 4.225], [9.769, 9.37, 3.701], [5.347, 0.149, 12.423], [13.264, 4.752, 1.989], [4.389, 1.743, 1.775], [13.374, 9.891, 5.444], [11.95, 11.635, 1.382], [1.593, 12.582, 2.342], [3.589, 1.166, 4.18], [7.082, 6.751, 1.641], [1.334, 10.299, 6.105], [5.964, 5.496, 10.979], [0.412, 5.61, 10.915], [1.081, 1.232, 4.472], [3.228, 5.233, 8.721], [9.807, 11.706, 2.685], [1.477, 6.671, 7.605], [3.9, 0.145, 14.397], [2.475, 8.787, 4.576], [13.123, 7.1, 13.588], [0.535, 0.363, 1.178]], "Sb": [[5.638, 10.27, 0.669], [9.223, 2.852, 6.472], [6.514, 7.252, 5.886], [5.928, 11.506, 6.98], [8.58, 6.884, 3.879], [3.367, 13.956, 8.359], [11.9, 2.251, 13.132], [3.477, 8.213, 0.427], [10.263, 3.572, 11.069], [6.963, 2.56, 1.643], [2.963, 3.916, 1.224], [5.061, 3.974, 7.151], [4.419, 11.458, 9.491], [11.786, 0.859, 3.544], [7.628, 9.267, 7.607], [10.231, 12.668, 6.749], [10.019, 13.687, 11.452], [1.814, 9.773, 2.224], [4.012, 4.862, 3.778], [0.575, 2.782, 2.338], [13.546, 9.472, 1.198], [12.316, 8.341, 3.527], [10.154, 3.174, 3.099], [0.824, 0.25, 9.558]], "Se": [[7.921, 6.769, 11.452], [4.974, 4.899, 13.098], [12.841, 12.064, 4.583], [7.806, 8.63, 0.427], [10.382, 6.039, 0.043], [0.256, 6.454, 1.194], [11.309, 7.852, 11.201], [10.631, 0.487, 0.267], [6.525, 3.989, 3.823], [3.436, 13.071, 4.069], [10.883, 11.491, 10.221], [7.592, 0.198, 4.099], [13.184, 13.141, 12.561], [2.162, 4.048, 10.52], [4.557, 6.989, 9.753], [5.839, 10.602, 3.295], [13.376, 4.757, 12.51], [10.813, 10.507, 13.85]], "Te": [[7.942, 12.709, 1.081], [0.9, 7.967, 11.944], [8.689, 4.979, 8.24], [11.681, 8.99, 7.281], [1.151, 6.548, 5.02], [13.823, 12.525, 8.503], [12.056, 4.878, 4.334], [1.678, 1.189, 13.276], [13.558, 6.101, 8.672], [4.406, 1.541, 10.474], [7.191, 10.528, 11.997], [11.088, 1.495, 8.125], [1.963, 9.132, 8.35], [0.479, 2.679, 6.631], [7.606, 1.364, 13.001], [2.496, 11.387, 12.811]]}}, "electronic_dielectric_constant": null, "notes_on_the_results": {"why_null": "Values of youngs_modulus_gpa, bulk_modulus_gpa and shear_modulus_gpa that aren't known to be sound are left out."}, "run_times": ["melt and quench on a learned NEP in LAMMPS, and an anneal on PET-MAD-S 1.6, 6 runs (98 to 102 atoms): 871 to 1,323 s each on 4 vCPUs (AMD EPYC).", "r²SCAN+rVV10 relaxation in our DFT code, 6 runs (98 to 102 atoms): 65 to 120 s each on 8 vCPUs (AMD EPYC).", "r²SCAN optical spectrum and HSE06 levels in our DFT code, 6 runs (98 to 102 atoms): 103 to 285 s each on 16 vCPUs (AMD EPYC, Intel Xeon)."]}